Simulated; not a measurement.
{"material": "ZrO2 with uncompensated vacancies on 3.12% of the O sites, as a (001) film at +2% biaxial strain", "series": ["ZrO2 with n uncompensated anion vacancies, in a cell of 32 formula units, as a (001) film at +2% strain: the number n changes", "Fluorite oxides with 2 uncompensated anion vacancies, in a cell of 32 formula units, as a (001) film at +2% strain: the host changes", "ZrO2 with 2 uncompensated anion vacancies, in a cell of 32 formula units, as a (001) film: the strain changes"], "method": "Plane-wave PAW DFT in our DFT code, with static nuclei, in a neutral periodic cell of 32 formula units, Zr32O62. Structures were searched with the learned potential PET-MAD, which also proposed the steps, and relaxed on r²SCAN+rVV10's forces at the k-point (¼, ¼, ¼). Values in r²SCAN, PBEsol and LDA are each relaxed again in that functional, on its own lattice, and HSE06's are single points on the r²SCAN+rVV10 structures. Energies, gaps and charges are taken on four k-points that include Γ, after a search for lower electronic states, which also tries spin in the main method, and in the others if the gap is narrow. A gap is between the last filled and the first empty level there, a defect's included. The smooth cutoff is centred at 570 eV, or 510 eV in HSE06. The film is a bulk cell with no surfaces, whose plane is held at this strain from the same composition's stress-free polar phase (positive is tensile). It can stretch and shear out of that plane. The polar phase's long axis is a, its polar and spacer layers alternate along b, and its polar axis is c. Space groups are those of the pure oxides. The starting state was tested for a plateau by relaxing its atoms further, towards 0.001 eV/Å, and then its cell if they moved, and any fall of over 0.5 meV per formula unit was kept. The reversed states and any minimum on a route weren't tested so. Coordinations are Hoppe's effective ones, with their weighted bond lengths. The dopants' and vacancies' sites aren't searched again in the reversed state, so it can differ in energy. Uniform reversal is a climbing elastic band on which the rows of anions along c are held in step, as is the ions' net shift along a and b. The atoms are otherwise free. A barrier is its top over the starting state. That top wasn't tested for a second unstable direction, so a lower way may lie beside it. The polarisation is half the charge that a reversal moves along c, by Berry phases. Those phases, and the images' and the reversed state's energies, are at (¼, ¼, ¼). The steepest slope is the field along c at which the band's own path would run downhill throughout. Nothing is relaxed in a field, so it only estimates the intrinsic coercive field. Real films switch by nuclei and moving walls, at lower fields. The free path holds no atoms, and its barrier depends on the cell's size. It was searched with PET-MAD, on which its way between the saddles rests. The other methods have only the saddle that is highest in the main one. PET-MAD would relax an uncompensated vacancy as a charged one, so it searched with those filled, and DFT refined the summits with them empty. So a path that begins at such a vacancy wasn't looked for.", "known_errors": ["The checks against measurements give mean differences, for r²SCAN+rVV10 unless another method is named. Our marks were set beforehand. A value's is in brackets, and changes between compositions or stresses have to be within 50% of their size, with 80% going the right way.", "The polarisation by the tetragonal route, against spontaneous ones inferred from Y-doped HfO2 films: 12% off on 3 values (mark 20%). This met our marks.", "That polarisation, against √3 times the remanent one of (111) HfO2 films with Ce, Y or Zr: 2.1 times as large on 5 values (mark 20%); the changes are 46% off; 2 of 2 go the right way. This missed our marks. A remanent value counts only the part of a film that is polar and switches.", "The steepest slope of a uniform reversal's energy against its polarisation, on the route where it's least, against the coercive fields along c of (111) HfO2 films with Ce, Y or Zr: 7.7 times as large on 5 values (mark 50%). This missed our marks. Films switch by nuclei and moving walls.", "Barriers have no measured values. Other dopants weren't checked, nor the effects of vacancies or strain.", "VASP's r²SCAN+rVV10 differs by 4% on 22 barriers (of 74 meV per formula unit on average).", "In undoped crystals, on 24 barriers (of 106 meV per formula unit on average), the differences from the RPA are 5% for r²SCAN+rVV10, 7% for r²SCAN, 5% for PBEsol, 9% for LDA and 12% for HSE06.", "The free path is searched twice, the second time harder, and the lower sound one is kept. ", "Our DFT code warns that the Berry phases' mesh is coarse, but 2×2×4 k-points changed 15 polarisations by 0.3% at most.", "Another quasi-random arrangement of the dopants changed 48 uniform barriers by 11% on average, and 37 meV per formula unit at most."], "doubts": ["Some of these results are doubtful; see the notes after them."], "starting_state": {"r²SCAN+rVV10": {"a_b_c_A": [5.374, 5.164, 5.001], "volume_per_cation_site_A3": 34.7, "by_element": {"Zr": {"coordination": 6.4, "bond_A": 2.156, "bader_charge_e": 2.62}, "O": {"coordination": 3.4, "bond_A": 2.156, "bader_charge_e": -1.35}}, "mean_anion_shifts_from_fluorite_A": {"tetragonal_along_a": 0.389, "polar_along_c": 0.288, "antipolar_along_c": 0.285}, "mean_stress_in_the_plane_GPa": 8.0}, "gap_eV": {"r²SCAN+rVV10": 1.54, "HSE06": 2.14}}, "uniform_reversal": {"by the tetragonal structure": {"motion": "The threefold oxygens go back through their fluorite sites, and the same layers end polar.", "barrier_meV_per_formula_unit": null, "polarisation_uC_per_cm2": {"r²SCAN+rVV10": 48.8, "r²SCAN": 45.6}, "no_polarisation": {"PBEsol": "The gap falls under 0.15 eV on this route.", "LDA": "The gap falls under 0.15 eV on this route."}, "reversed_state's_energy_meV_per_formula_unit": {"r²SCAN+rVV10": 0.1, "r²SCAN": 0.1, "PBEsol": 0.2, "LDA": 0.3}, "no_field": "In r²SCAN+rVV10 and r²SCAN the band takes another way, or is too irregular for one.", "r²SCAN+rVV10": {"tetragonal_minimum": "a distorted one, in which only 0% of the Hf and Zr that could have eight bonds keep them", "note": "A structure on the way lies below both polar states, so they're only metastable against it.", "anions'_mean_travel_against_the_cations_A": 0.577, "effective_charge_of_an_anion_over_that_travel_e": -1.89, "images": {"charge_switched_uC_per_cm2": [0.0, 3.0, 6.9, 12.4, 17.6, 24.5, 34.0, 41.1, 44.8, 47.1, 48.9, 49.9, 50.9, 52.7, 55.8, 63.5, 72.2, 83.0, 90.3, 97.6], "energy_meV_per_formula_unit": [0.0, 5.7, 17.7, 24.6, 28.1, 34.4, 29.3, 13.6, 28.3, 12.2, -6.9, 3.6, 21.4, 29.3, 9.2, 17.0, 31.7, 23.7, 16.7, 0.1], "largest_force_left_eV_per_A": 1.02}}, "top": {"r²SCAN+rVV10": {"a_b_c_A": [5.374, 5.164, 5.079], "angles_deg": [90.0, 95.2, 90.0], "volume_per_cation_site_A3": 35.09, "by_element": {"Zr": {"coordination": 6.1, "bond_A": 2.135, "bader_charge_e": 2.61}, "O": {"coordination": 3.2, "bond_A": 2.138, "bader_charge_e": -1.35}}, "mean_anion_shifts_from_fluorite_A": {"tetragonal_along_a": 0.407, "polar_along_c": 0.146, "antipolar_along_c": 0.261}, "mean_stress_in_the_plane_GPa": 3.8}, "gap_eV": {"r²SCAN+rVV10": 1.34, "HSE06": 1.98}}}, "with the layers changing roles": {"motion": "The spacer layers turn polar as the polar ones turn into spacers. Halfway is the Pbcn structure, or the tetragonal one where the antipolar shift vanishes.", "barrier_meV_per_formula_unit": null, "another_way": "In r²SCAN+rVV10 this band keeps an antipolar shift halfway, as the Pbcn structure does. A second band to the same state, begun by the tetragonal structure, didn't settle on a saddle. Its highest image lies at 59.7 meV per formula unit.", "polarisation_uC_per_cm2": {"r²SCAN+rVV10": 47.2, "r²SCAN": 44.1, "PBEsol": 48.6, "LDA": 52.7}, "reversed_state's_energy_meV_per_formula_unit": {"r²SCAN+rVV10": 18.0, "r²SCAN": 17.5, "PBEsol": 16.8, "LDA": 16.3}, "no_field": "In r²SCAN+rVV10, r²SCAN, PBEsol and LDA the band takes another way, or is too irregular for one.", "antipolar_shift_near_halfway_A": {"r²SCAN+rVV10": 0.26, "r²SCAN": 0.26, "PBEsol": 0.28, "LDA": 0.24}, "r²SCAN+rVV10": {"note": "A structure on the way lies below both polar states, so they're only metastable against it.", "anions'_mean_travel_against_the_cations_A": 0.543, "effective_charge_of_an_anion_over_that_travel_e": -1.94, "images": {"charge_switched_uC_per_cm2": [0.0, 3.9, 7.9, 8.1, 9.9, 14.0, 12.5, 22.4, 25.9, 32.8, 35.5, 40.5, 43.3, 43.6, 49.4, 52.7, 56.7, 61.8, 66.8, 72.3, 76.1, 75.8, 81.3, 82.6, 85.2, 89.7, 94.4], "energy_meV_per_formula_unit": [0.0, 4.6, 15.4, 56.7, 75.0, 47.4, 75.2, 48.0, 51.7, 28.3, 18.7, -10.4, -17.2, -19.8, -34.8, -20.9, -1.9, 14.9, 22.3, 23.1, 23.0, 24.2, 33.4, 33.0, 30.8, 22.9, 18.0], "largest_force_left_eV_per_A": 2.79}}, "top": {"r²SCAN+rVV10": {"a_b_c_A": [5.374, 5.164, 5.047], "angles_deg": [90.0, 92.5, 90.0], "volume_per_cation_site_A3": 34.99, "by_element": {"Zr": {"coordination": 6.2, "bond_A": 2.138, "bader_charge_e": 2.62}, "O": {"coordination": 3.2, "bond_A": 2.14, "bader_charge_e": -1.35}}, "mean_anion_shifts_from_fluorite_A": {"tetragonal_along_a": 0.414, "polar_along_c": 0.214, "antipolar_along_c": 0.293}, "mean_stress_in_the_plane_GPa": 4.6}, "gap_eV": {"r²SCAN+rVV10": 0.34, "HSE06": 0.74}}}, "across the cation planes": {"motion": "The threefold oxygens go on through a plane of cations, by the Pbcm structure. That moves charge the opposite way to the other two routes.", "barrier_meV_per_formula_unit": {"r²SCAN+rVV10": 106.6, "r²SCAN": 127.9, "PBEsol": 108.1, "LDA": 89.7, "HSE06": 150.8}, "polarisation_uC_per_cm2": {"r²SCAN+rVV10": 66.7, "r²SCAN": 69.3, "PBEsol": 66.0, "LDA": 63.9}, "steepest_slope_as_a_field_there_and_back_MV_per_cm": {"r²SCAN+rVV10": [11.3, 11.2], "r²SCAN": [12.8, 12.7], "PBEsol": [11.7, 11.6], "LDA": [10.5, 10.4]}, "reversed_state's_energy_meV_per_formula_unit": {"r²SCAN+rVV10": 2.0, "r²SCAN": 2.0, "PBEsol": 2.3, "LDA": 2.5}, "r²SCAN+rVV10": {"anions'_mean_travel_against_the_cations_A": 0.715, "effective_charge_of_an_anion_over_that_travel_e": -2.09, "images": {"charge_switched_uC_per_cm2": [0.0, 7.4, 17.2, 31.1, 48.6, 67.2, 84.9, 101.7, 115.0, 125.4, 133.5], "energy_meV_per_formula_unit": [0.0, 5.4, 24.4, 58.1, 92.6, 106.6, 93.7, 61.2, 29.3, 8.4, 2.0], "largest_force_left_eV_per_A": 0.08}}, "top": {"r²SCAN+rVV10": {"a_b_c_A": [5.374, 5.164, 4.783], "volume_per_cation_site_A3": 33.19, "by_element": {"Zr": {"coordination": 6.3, "bond_A": 2.161, "bader_charge_e": 2.6}, "O": {"coordination": 3.2, "bond_A": 2.153, "bader_charge_e": -1.34}}, "mean_anion_shifts_from_fluorite_A": {"tetragonal_along_a": 0.395, "polar_along_c": 0.619, "antipolar_along_c": 0.619}, "mean_stress_in_the_plane_GPa": 8.1}, "gap_eV": {"r²SCAN+rVV10": 1.65, "HSE06": 2.24}}}}, "lowest_free_path_found": {"search": "PET-MAD relaxed 14 paths, towards 3 reversed states. The one that was kept, by its r²SCAN+rVV10 top, began as the route by the tetragonal structure, taken as a moving front. It has 3 high summits in PET-MAD, of which r²SCAN+rVV10 refined 3.", "barrier_meV_per_formula_unit": {"r²SCAN+rVV10": 19.2, "PBEsol": 17.1, "LDA": 25.3, "HSE06": 8.0}, "PET-MAD": {"deepest_well_on_the_way_under_both_polar_states_meV_per_formula_unit": 68}, "r²SCAN+rVV10": {"barrier_eV_per_cell": 0.61, "barrier_over_the_lowest_uniform_one": 0.18, "rows_of_oxygen_at_the_top": {"under a fifth of the way": 0, "on their way": 0, "over four fifths of the way": 8}}, "top": {"r²SCAN+rVV10": {"a_b_c_A": [5.374, 5.164, 5.041], "angles_deg": [90.1, 92.6, 90.0], "volume_per_cation_site_A3": 34.94, "by_element": {"Zr": {"coordination": 6.2, "bond_A": 2.142, "bader_charge_e": 2.61}, "O": {"coordination": 3.2, "bond_A": 2.143, "bader_charge_e": -1.35}}, "mean_anion_shifts_from_fluorite_A": {"tetragonal_along_a": 0.403, "polar_along_c": -0.216, "antipolar_along_c": -0.275}, "mean_stress_in_the_plane_GPa": 5.6}, "gap_eV": {"r²SCAN+rVV10": 1.46, "HSE06": 2.09}}}, "changes": {"from": "ZrO2 with uncompensated vacancies on 3.12% of the O sites, as a (001) film at 0% biaxial strain", "the barrier to uniform reversal across the cation planes, in meV per formula unit": {"r²SCAN+rVV10": -4.2, "r²SCAN": 1.0, "PBEsol": -6.2, "LDA": -15.0, "HSE06": 2.9, "methods_agree_on_the_sign": "no"}, "the barrier on the lowest free path found, in meV per formula unit": {"r²SCAN+rVV10": -16.0, "PBEsol": -15.6, "LDA": -9.1, "HSE06": -32.4, "methods_agree_on_the_sign": "yes among these, but there is no value in r²SCAN", "note": "The two paths lead to different reversed states, by different routes, which the methods can rank differently."}, "the polarisation that reverses by the tetragonal structure, in μC/cm²": {"r²SCAN+rVV10": -6.9, "r²SCAN": -8.1, "methods_agree_on_the_sign": "yes among these, but there is no value in PBEsol and LDA"}, "the polarisation that reverses across the cation planes, in μC/cm²": {"r²SCAN+rVV10": 2.3, "r²SCAN": 3.3, "PBEsol": 2.0, "LDA": 0.3, "methods_agree_on_the_sign": "too close to tell"}}, "r²SCAN+rVV10_structure_at_the_top_across_the_cation_planes": {"cell_A": [[10.748, 0.0, 0.0], [0.0, 10.329, 0.0], [-0.003, -0.003, 9.566]], "fractional_positions": {"Zr": "0.0159 0.0056 0.9818; 0.0149 0.0106 0.4722; 0.9814 0.2438 0.2225; 0.9856 0.2391 0.7303; 0.0162 0.5075 0.9772; 0.0152 0.5099 0.4756; 0.9829 0.7408 0.2232; 0.9856 0.7415 0.7289; 0.2319 0.0038 0.2236; 0.2349 0.0114 0.7263; 0.2681 0.2419 0.9841; 0.2650 0.2425 0.4673; 0.2330 0.5079 0.2276; 0.2357 0.5091 0.7249; 0.2661 0.7407 0.9795; 0.2650 0.7421 0.4736; 0.5156 0.0099 0.9794; 0.5176 0.0073 0.4717; 0.4851 0.2440 0.2312; 0.4839 0.2397 0.7217; 0.5153 0.5088 0.9775; 0.5162 0.5087 0.4743; 0.4838 0.7414 0.2272; 0.4847 0.7412 0.7256; 0.7344 0.0084 0.2268; 0.7346 0.0092 0.7267; 0.7641 0.2406 0.9770; 0.7669 0.2418 0.4765; 0.7340 0.5099 0.2275; 0.7346 0.5079 0.7263; 0.7650 0.7407 0.9760; 0.7663 0.7415 0.4777", "O": "0.1257 0.1484 0.3384; 0.1243 0.1478 0.6011; 0.1258 0.1486 0.8651; 0.0519 0.4275 0.2236; 0.1953 0.4288 0.4708; 0.0564 0.4233 0.7297; 0.1963 0.4237 0.9827; 0.1246 0.6474 0.1012; 0.1231 0.6498 0.3505; 0.1253 0.6487 0.6014; 0.1268 0.6470 0.8520; 0.0492 0.9271 0.2202; 0.1946 0.9270 0.4687; 0.0581 0.9250 0.7325; 0.1978 0.9262 0.9851; 0.3743 0.1014 0.1130; 0.3735 0.1010 0.5879; 0.3757 0.1026 0.8513; 0.3009 0.3207 0.2301; 0.4460 0.3230 0.4703; 0.3065 0.3257 0.7237; 0.4464 0.3249 0.9843; 0.3744 0.6003 0.1017; 0.3745 0.6008 0.3511; 0.3755 0.6028 0.6003; 0.3752 0.6028 0.8512; 0.3022 0.8184 0.2274; 0.4455 0.8240 0.4716; 0.3055 0.8286 0.7245; 0.4457 0.8253 0.9810; 0.6254 0.1472 0.1020; 0.6248 0.1484 0.3515; 0.6259 0.1477 0.6004; 0.6237 0.1484 0.8510; 0.5535 0.4302 0.2309; 0.6966 0.4261 0.4774; 0.5545 0.4227 0.7245; 0.6951 0.4249 0.9749; 0.6245 0.6481 0.1015; 0.6254 0.6501 0.3522; 0.6251 0.6479 0.6015; 0.6247 0.6475 0.8510; 0.5518 0.9279 0.2293; 0.6981 0.9256 0.4739; 0.5549 0.9245 0.7256; 0.6944 0.9252 0.9771; 0.8751 0.1019 0.1015; 0.8744 0.1031 0.3505; 0.8763 0.1018 0.6014; 0.8742 0.1014 0.8522; 0.8008 0.3247 0.2260; 0.9464 0.3255 0.4744; 0.8067 0.3244 0.7264; 0.9466 0.3222 0.9807; 0.8740 0.6000 0.1013; 0.8747 0.6038 0.3517; 0.8758 0.6025 0.6023; 0.8753 0.6001 0.8516; 0.8029 0.8239 0.2240; 0.9459 0.8276 0.4779; 0.8052 0.8249 0.7287; 0.9463 0.8194 0.9778"}}, "notes_on_the_results": {"doubts": ["A force of 0.44 eV/Å is left in the top of the route by the tetragonal structure, so its energy isn't given.", "In PBEsol and LDA, the top of the route by the tetragonal structure didn't settle, so it has no value there.", "In PBEsol the band by the tetragonal structure falls into another phase, and has its top between two forms of that, so its top isn't counted as this route's barrier.", "In LDA the band by the tetragonal structure settled on another way than in r²SCAN+rVV10, so its top isn't counted as this route's barrier.", "In images of the route by the tetragonal structure, our DFT code warned of cancelled_moments, changed_order and no_initial_moments.", "A force of 2.46 eV/Å is left in the top of the route with the layers changing roles, so its energy isn't given.", "In r²SCAN and PBEsol, the top of the route with the layers changing roles didn't settle, so it has no value there.", "In images of the route with the layers changing roles, our DFT code warned of no_initial_moments.", "The search for electronic states lowered the top of the route with the layers changing roles by 0.05 eV a cell in r²SCAN+rVV10 and 0.08 eV a cell in HSE06. The lower energy is used, but the atoms weren't relaxed again in that state.", "In r²SCAN no saddle was found near the free path's top, so it has no value there.", "In PET-MAD the free path passes through a structure 68 meV per formula unit below both polar states. The barrier that is given counts from the start, and the climb out of that structure is larger.", "On the free path HSE06 has only a point at the r²SCAN+rVV10 top, and is much lower there. Its own top may lie elsewhere on that path and be higher."]}, "run_times": ["tighter r²SCAN+rVV10 relaxations of the phases in our DFT code, 6 runs (94 atoms): 56 to 674 s each on 8 vCPUs (AMD EPYC, Intel Xeon).", "one route's r²SCAN+rVV10 relaxations and elastic bands in our DFT code, with starts and steps from PET-MAD, 5 runs (94 atoms): 1,520 to 15,705 s each on 8 vCPUs (AMD EPYC, AMD EPYC 9755, Intel Xeon).", "a search for paths with PET-MAD, and its r²SCAN+rVV10 saddles in our DFT code, 2 runs (94 atoms): 2,542 to 3,219 s each on 16 vCPUs (AMD EPYC, AMD EPYC 9755).", "r²SCAN+rVV10 single points in our DFT code, with a search for lower electronic states and Bader charges (94 atoms): 3,478 s on 8 vCPUs (AMD EPYC 9755).", "the phases, bands and saddle relaxed again in r²SCAN, in our DFT code, with steps from PET-MAD (94 atoms): 20,608 s on 8 vCPUs (AMD EPYC 9755).", "tighter r²SCAN relaxations of the phases in our DFT code (94 atoms): 176 s on 8 vCPUs (AMD EPYC 9755).", "r²SCAN single points in our DFT code, with a search for lower electronic states (94 atoms): 1,198 s on 8 vCPUs (AMD EPYC 9755).", "the phases, bands and saddle relaxed again in PBEsol, in our DFT code, with steps from PET-MAD (94 atoms): 16,776 s on 8 vCPUs (AMD EPYC 9755).", "tighter PBEsol relaxations of the phases in our DFT code (94 atoms): 124 s on 8 vCPUs (AMD EPYC 9755).", "PBEsol single points in our DFT code, with a search for lower electronic states (94 atoms): 842 s on 8 vCPUs (AMD EPYC 9755).", "the phases, bands and saddle relaxed again in LDA, in our DFT code, with steps from PET-MAD (94 atoms): 12,415 s on 8 vCPUs (AMD EPYC 9755).", "tighter LDA relaxations of the phases in our DFT code (94 atoms): 130 s on 8 vCPUs (AMD EPYC 9755).", "LDA single points in our DFT code, with a search for lower electronic states (94 atoms): 866 s on 8 vCPUs (AMD EPYC 9755).", "HSE06 single points in our DFT code, with a search for lower electronic states (94 atoms): 211 s on one H100.", "r²SCAN+rVV10 single points in our DFT code, with a search for lower electronic states and Berry phases (94 atoms): 8,165 s on 8 vCPUs (AMD EPYC 9755).", "r²SCAN single points in our DFT code, with a search for lower electronic states and Berry phases (94 atoms): 10,771 s on 8 vCPUs (AMD EPYC 9755).", "PBEsol single points in our DFT code, with a search for lower electronic states and Berry phases (94 atoms): 7,960 s on 8 vCPUs (AMD EPYC 9755).", "LDA single points in our DFT code, with a search for lower electronic states and Berry phases (94 atoms): 4,285 s on 8 vCPUs (AMD EPYC 9755).", "r²SCAN+rVV10 single points in our DFT code, with a search for lower electronic states (94 atoms): 875 s on 8 vCPUs (AMD EPYC 9755)."]}